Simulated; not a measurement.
{"material": "amorphous SiO₂/largely crystalline HfO₂ with an oxide layer of 50% Mo and 50% Pr", "family": "dipole layers between amorphous silica and largely crystalline hafnia", "design": {"dopant": "Pr", "codopant": "Mo", "share": 50}, "added_cations_1e14_per_cm2": {"Mo": 3.63, "Pr": 3.63}, "method": "Learned potentials made this structure. NEP89 quenched the two films, and PET-MAD relaxed them, and then, with every mass set to 25 u, melted the middle of the stack at 5000 K, held it at 3200 K for 4.5 ps, cooled it to 1400 K in 9 ps and then to 100 K, and relaxed it. r²SCAN in our DFT code at 500 eV (PAW, Γ point, dipole correction) then relaxed it for up to 12 steps, towards 0.12 eV/Å. Atoms tagged 0 stayed where the potentials put them, and those tagged 2 moved as one body. The undoped stacks' and crystalline oxides' values were calculated beforehand in our DFT code, with the same PAW files. A threshold shift is the vacuum step of a blank, which is the same stack with a layer of HfO₂, less this stack's. The learned potential is poor for open 4f shells, so it melted La in place of Pr, and only the DFT relaxation tells the two apart. There Pr is trivalent, with its 4f electrons held in the core, so their levels are left out of the gap.", "check_against_measurements": "This method missed its check: for six elements, differences between mean shifts were 0.32 V off, where 0.25 was allowed and predicting no change gives 0.44. That supports a large change's direction, and not its size. The other quantities are unchecked. No measured shift was compared for Mo. No measured shift was compared for Pr.", "limits": "There is no silicon channel, gate metal or fixed charge, and the layer was put at the interface by hand. The potentials have no explicit long-range electrostatics. PET-MAD's energies favour large dipoles more than r²SCAN's do, so it probably exaggerates differences between layers. The slab's free faces can set its gap. The melt's height is fixed by an assumed volume for each oxide, which the added thickness mostly repeats.", "note": "This is one small glass. Its step scatters from glass to glass by 0.6 to 1.2 V, depending on the layer, so only the mean of many is a prediction. A state's shares are as our DFT code divides it among the atoms, and another division would give other shares.", "caution": "Some of these results are doubtful; see the notes after them.", "zero_of_the_shifts": "The blank only adds HfO₂ to HfO₂, which should shift nothing, yet its vacuum step lies 0.26 ± 0.05 V from that of the stack with no layer, for an unknown cause. So the zero of these shifts is unsure by about that much, and those from the blank were mostly more negative than the measured ones.", "threshold_shift_of_all_cells_V": {"mean": -0.447, "standard_error": 0.077, "cells": 127, "mean_from_the_stack_with_no_layer": -0.185}, "r2SCAN": {"vacuum_step_hafnia_less_silica_eV": -0.922, "slab_gap_eV": 2.054, "highest_filled_state_shares": {"Si": 0.0, "O": 0.95, "Hf": 0.05, "Pr": 0.0, "Mo": 0.0}, "lowest_empty_state_shares": {"Si": 0.01, "O": 0.41, "Hf": 0.02, "Pr": 0.01, "Mo": 0.55}, "threshold_shift_V": -0.683, "largest_force_left_eV_per_angstrom": 0.084, "dopants": {"Mo": {"effective_coordination_number": 4.5, "oxygen_bond_angstrom": 1.815, "share_of_its_oxygens_on_Si": 0.32, "share_of_its_oxygens_on_Hf": 0.32}, "Pr": {"effective_coordination_number": 6.68, "oxygen_bond_angstrom": 2.465, "share_of_its_oxygens_on_Si": 0.35, "share_of_its_oxygens_on_Hf": 0.39}}, "Si_O_Si_bridges": 43, "oxygens_on_one_Si": 11, "O_O_bonds": 0}, "structure_from_the_learned_potentials": {"cell_angstrom": [10.5, 10.5, 30.0], "elements": "Si Si O O Si O O Si O Si Si Si O O O O Si Si O O O O Si O O O O O Si O Si O O O O O Si O Si O Si O O O O O O O O O Si O Si Si Si Si O Si O O O O O Si Si O O O O O O Si O Hf O Hf O O O O O O O O O Hf O Hf Hf O O O O O O Hf Hf O Hf Hf O O O O O O Hf Hf O Hf Hf Hf O O Hf O Hf O O Hf O Hf O O Hf Hf O Hf O O O O O O Hf O O O O Hf O Hf O O O O O O Pr O Mo O Pr Mo O O Pr O O O O O O Mo Mo O O O O Pr", "tags": "01100001000110100010110101011010010101101011100000010111000111101101010122212111112121121221121211112112222111212221222222221211222111221122111111111111111111111111111111", "positions_angstrom": [[4.136, 7.156, 6.29], [4.024, 0.012, 13.001], [7.475, 1.843, 10.651], [8.192, 3.64, 8.608], [0.783, 10.255, 5.942], [3.46, 0.611, 8.974], [5.888, 6.121, 8.508], [3.586, 4.069, 14.72], [10.328, 5.417, 7.887], [1.398, 2.364, 6.435], [1.23, 7.497, 5.861], [4.56, 7.46, 12.009], [8.257, 9.676, 10.666], [1.045, 3.868, 6.011], [2.846, 2.587, 10.291], [9.166, 0.664, 8.807], [3.33, 0.616, 7.366], [4.938, 7.411, 8.905], [4.738, 1.368, 12.412], [4.761, 0.127, 6.827], [7.988, 7.038, 17.242], [4.115, 3.833, 13.229], [5.347, 4.935, 7.486], [2.91, 0.022, 11.533], [4.253, 4.158, 8.396], [4.555, 8.929, 12.68], [7.31, 9.97, 7.043], [1.258, 6.601, 9.924], [8.999, 8.208, 10.729], [4.71, 5.647, 6.171], [8.256, 3.224, 10.168], [0.608, 2.029, 7.816], [0.932, 1.259, 5.306], [0.996, 0.77, 10.112], [3.703, 7.352, 7.849], [3.064, 5.004, 10.573], [5.804, 9.42, 7.111], [5.196, 3.491, 10.914], [7.372, 5.848, 11.982], [8.168, 1.87, 6.661], [10.411, 1.624, 9.228], [9.794, 10.191, 6.538], [0.381, 10.474, 15.179], [7.006, 0.016, 12.742], [2.54, 5.424, 14.689], [0.265, 6.257, 5.418], [1.03, 7.616, 7.49], [5.348, 8.243, 6.043], [2.071, 10.156, 6.96], [5.714, 8.797, 8.615], [7.937, 3.423, 7.035], [9.871, 2.819, 10.2], [8.584, 0.428, 7.285], [2.63, 0.991, 10.278], [3.904, 3.78, 9.973], [2.053, 6.045, 11.191], [6.418, 3.913, 6.858], [10.377, 4.962, 6.324], [2.784, 7.264, 5.433], [4.498, 7.503, 10.411], [7.796, 4.505, 11.059], [9.28, 1.095, 12.335], [8.058, 5.515, 13.388], [0.256, 6.779, 8.655], [7.99, 0.532, 11.539], [5.768, 6.382, 12.406], [2.973, 2.084, 6.737], [9.532, 7.673, 9.254], [0.846, 8.879, 5.091], [0.904, 5.672, 12.368], [8.918, 4.305, 6.08], [5.25, 2.903, 12.472], [3.438, 0.305, 24.845], [10.058, 7.303, 23.382], [5.924, 2.053, 23.082], [10.307, 5.59, 20.413], [5.922, 5.552, 23.089], [1.689, 5.334, 20.436], [2.658, 0.495, 16.611], [4.477, 7.253, 21.329], [8.661, 4.617, 15.968], [4.996, 2.25, 19.022], [0.673, 9.051, 23.089], [7.326, 0.81, 20.702], [0.671, 5.554, 23.095], [0.962, 3.175, 18.296], [10.195, 8.33, 11.793], [2.145, 2.054, 24.474], [4.241, 8.979, 20.37], [8.687, 3.802, 24.85], [8.648, 2.058, 22.886], [8.72, 9.263, 19.139], [9.915, 1.849, 18.977], [3.401, 2.06, 22.89], [7.428, 2.135, 17.429], [10.058, 3.803, 23.379], [3.807, 2.082, 20.633], [3.012, 6.878, 12.261], [2.549, 9.31, 17.614], [8.99, 2.001, 20.709], [5.923, 9.052, 23.086], [9.959, 4.573, 18.606], [9.961, 3.756, 21.253], [3.399, 9.051, 22.893], [3.436, 3.802, 24.848], [8.645, 5.552, 22.893], [2.144, 5.552, 24.478], [0.158, 8.807, 19.724], [2.273, 8.947, 19.766], [7.863, 9.514, 20.922], [2.144, 9.051, 24.477], [9.616, 5.948, 17.127], [8.687, 0.306, 24.84], [8.685, 7.303, 24.852], [7.393, 9.051, 24.474], [7.563, 3.39, 19.993], [10.061, 0.303, 23.373], [6.246, 3.802, 24.899], [3.396, 5.552, 22.892], [7.395, 2.054, 24.47], [3.436, 7.302, 24.847], [4.811, 0.304, 23.375], [6.248, 0.305, 24.9], [0.996, 3.801, 24.906], [3.583, 5.569, 20.743], [7.393, 5.552, 24.477], [4.497, 0.273, 21.185], [3.551, 5.987, 17.113], [0.998, 0.304, 24.9], [0.995, 7.305, 24.909], [6.245, 7.303, 24.902], [4.637, 4.773, 15.721], [4.474, 9.269, 18.377], [9.852, 0.06, 21.176], [4.807, 3.802, 23.374], [8.647, 9.049, 22.891], [4.529, 3.86, 21.195], [9.989, 7.44, 21.228], [0.673, 2.055, 23.086], [4.808, 7.301, 23.376], [6.969, 9.821, 16.648], [6.426, 8.374, 17.855], [2.479, 7.588, 16.701], [4.063, 6.211, 18.969], [2.067, 4.642, 17.477], [2.68, 0.285, 13.921], [0.577, 9.646, 17.947], [7.214, 8.413, 14.448], [0.612, 10.22, 12.631], [0.514, 2.206, 16.6], [1.589, 1.323, 15.261], [6.232, 4.638, 17.837], [9.222, 0.407, 17.175], [6.543, 3.107, 18.562], [0.013, 6.392, 15.228], [8.146, 0.876, 14.957], [6.75, 5.928, 15.356], [0.762, 2.227, 13.91], [5.106, 0.009, 14.497], [2.187, 2.352, 19.648], [6.628, 3.069, 13.27], [7.867, 7.125, 11.149], [6.315, 8.583, 19.971], [6.854, 10.112, 14.59], [1.263, 6.52, 13.999], [1.574, 8.186, 13.975], [5.315, 7.22, 16.717], [2.924, 2.777, 15.333], [10.461, 7.019, 18.784], [8.791, 3.085, 13.99]]}, "structure_after_r2SCAN": {"cell_angstrom": [10.5, 10.5, 30.0], "elements": "Si Si O O Si O O Si O Si Si Si O O O O Si Si O O O O Si O O O O O Si O Si O O O O O Si O Si O Si O O O O O O O O O Si O Si Si Si Si O Si O O O O O Si Si O O O O O O Si O Hf O Hf O O O O O O O O O Hf O Hf Hf O O O O O O Hf Hf O Hf Hf O O O O O O Hf Hf O Hf Hf Hf O O Hf O Hf O O Hf O Hf O O Hf Hf O Hf O O O O O O Hf O O O O Hf O Hf O O O O O O Pr O Mo O Pr Mo O O Pr O O O O O O Mo Mo O O O O Pr", "tags": "01100001000110100010110101011010010101101011100000010111000111101101010122212111112121121221121211112112222111212221222222221211222111221122111111111111111111111111111111", "positions_angstrom": [[4.136, 7.156, 6.29], [4.04, -0.04, 12.981], [7.472, 1.808, 10.615], [8.192, 3.64, 8.608], [0.783, 10.255, 5.942], [3.46, 0.611, 8.974], [5.888, 6.121, 8.508], [3.551, 3.99, 14.609], [10.328, 5.417, 7.887], [1.398, 2.364, 6.435], [1.23, 7.497, 5.861], [4.56, 7.404, 11.997], [8.22, 9.629, 10.596], [1.045, 3.868, 6.011], [2.825, 2.565, 10.295], [9.166, 0.664, 8.807], [3.33, 0.616, 7.366], [4.938, 7.411, 8.905], [4.746, 1.296, 12.336], [4.761, 0.127, 6.827], [7.969, 6.943, 17.122], [4.075, 3.748, 13.121], [5.347, 4.935, 7.486], [2.89, -0.03, 11.512], [4.253, 4.158, 8.396], [4.54, 8.873, 12.654], [7.31, 9.97, 7.043], [1.273, 6.592, 9.906], [8.986, 8.183, 10.718], [4.71, 5.647, 6.171], [8.252, 3.194, 10.157], [0.608, 2.029, 7.816], [0.932, 1.259, 5.306], [0.988, 0.75, 10.106], [3.703, 7.352, 7.849], [3.063, 4.972, 10.553], [5.804, 9.42, 7.111], [5.208, 3.427, 10.855], [7.375, 5.801, 11.973], [8.168, 1.87, 6.661], [10.412, 1.618, 9.228], [9.794, 10.191, 6.538], [0.389, 10.363, 15.114], [7.005, -0.043, 12.682], [2.512, 5.339, 14.613], [0.265, 6.257, 5.418], [1.03, 7.616, 7.49], [5.348, 8.243, 6.043], [2.071, 10.156, 6.96], [5.714, 8.797, 8.615], [7.937, 3.423, 7.035], [9.873, 2.818, 10.191], [8.584, 0.428, 7.285], [2.621, 0.966, 10.278], [3.897, 3.745, 9.958], [2.05, 6.007, 11.17], [6.418, 3.913, 6.858], [10.377, 4.962, 6.324], [2.784, 7.264, 5.433], [4.485, 7.475, 10.403], [7.782, 4.474, 11.034], [9.279, 1.034, 12.262], [8.059, 5.431, 13.365], [0.256, 6.779, 8.655], [7.984, 0.478, 11.486], [5.762, 6.322, 12.384], [2.973, 2.084, 6.737], [9.52, 7.646, 9.248], [0.846, 8.879, 5.091], [0.891, 5.636, 12.325], [8.918, 4.305, 6.08], [5.252, 2.832, 12.413], [3.337, 0.246, 24.721], [9.957, 7.244, 23.257], [5.823, 1.995, 22.957], [10.22, 5.528, 20.311], [5.82, 5.494, 22.964], [1.602, 5.268, 20.31], [2.626, 0.452, 16.587], [4.387, 7.183, 21.192], [8.71, 4.508, 15.884], [4.926, 2.222, 18.876], [0.571, 8.993, 22.965], [7.258, 0.704, 20.582], [0.569, 5.495, 22.971], [0.886, 3.106, 18.219], [10.18, 8.334, 11.77], [2.044, 1.995, 24.349], [4.218, 8.915, 20.246], [8.585, 3.743, 24.726], [8.546, 2.0, 22.762], [8.695, 9.207, 18.987], [9.841, 1.782, 18.874], [3.299, 2.002, 22.765], [7.396, 1.986, 17.326], [9.956, 3.744, 23.254], [3.756, 2.023, 20.506], [3.016, 6.814, 12.249], [2.522, 9.218, 17.506], [8.899, 1.934, 20.589], [5.821, 8.994, 22.962], [9.893, 4.51, 18.519], [9.876, 3.686, 21.133], [3.297, 8.992, 22.769], [3.335, 3.744, 24.724], [8.543, 5.493, 22.769], [2.043, 5.493, 24.354], [0.133, 8.738, 19.614], [2.254, 8.832, 19.64], [7.83, 9.416, 20.777], [2.042, 8.993, 24.352], [9.617, 5.873, 17.029], [8.585, 0.247, 24.716], [8.584, 7.244, 24.727], [7.292, 8.993, 24.35], [7.478, 3.304, 19.85], [9.96, 0.245, 23.249], [6.144, 3.743, 24.775], [3.294, 5.493, 22.767], [7.294, 1.995, 24.346], [3.334, 7.243, 24.722], [4.709, 0.245, 23.251], [6.146, 0.246, 24.775], [0.894, 3.743, 24.781], [3.498, 5.499, 20.621], [7.292, 5.493, 24.352], [4.424, 0.214, 21.059], [3.506, 5.881, 16.975], [0.896, 0.245, 24.775], [0.894, 7.246, 24.785], [6.144, 7.245, 24.778], [4.621, 4.676, 15.598], [4.448, 9.166, 18.255], [9.786, -0.004, 21.054], [4.706, 3.744, 23.25], [8.546, 8.99, 22.767], [4.446, 3.8, 21.083], [9.877, 7.392, 21.105], [0.572, 1.996, 22.962], [4.706, 7.242, 23.251], [6.969, 9.729, 16.552], [6.4, 8.272, 17.736], [2.443, 7.498, 16.582], [4.045, 6.0, 18.826], [1.97, 4.571, 17.346], [2.697, 0.232, 13.895], [0.568, 9.579, 17.856], [7.21, 8.323, 14.371], [0.647, 10.212, 12.606], [0.475, 2.119, 16.533], [1.571, 1.243, 15.216], [6.277, 4.541, 17.611], [9.211, 0.31, 17.078], [6.499, 3.014, 18.393], [-0.006, 6.359, 15.132], [8.18, 0.775, 14.883], [6.749, 5.784, 15.323], [0.678, 2.138, 13.87], [5.118, -0.04, 14.447], [2.125, 2.277, 19.556], [6.607, 3.012, 13.233], [7.871, 7.09, 11.163], [6.282, 8.475, 19.851], [6.865, 10.021, 14.524], [1.269, 6.504, 13.942], [1.575, 8.168, 13.894], [5.277, 7.133, 16.608], [2.881, 2.701, 15.227], [10.431, 6.958, 18.678], [8.806, 2.974, 13.962]]}, "notes_on_the_results": {"known_limit": "Where our DFT code holds a lanthanide's 4f shell in the core, it uses pslibrary's PAW files with an added f projector. That projector was set by agreement with VASP, so a repeat in VASP isn't wholly independent. "}, "run_times": ["melt and quench of 2 cells with the learned potential PET-MAD, 64 runs (170 atoms): 4,188 to 8,327 s each on 4 vCPUs (AMD EPYC).", "r²SCAN relaxation in our DFT code, 128 runs (170 atoms): 178 to 1,289 s each on 16 vCPUs (AMD EPYC, Intel Xeon).", "HSE06 single point in our DFT code, 4 runs (170 atoms): 519 to 1,327 s each on 16 vCPUs (AMD EPYC, Intel Xeon)."]}